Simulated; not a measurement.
{"series": "Competing phases: rutile TiO₂ with 1 B for Ti in 16 formula units, made neutral, in the lowest arrangement found, stress-free", "what_changes": "what makes it neutral", "about": "These values are gathered from the members' own records, and the series may have further members that aren't given here. A pair of members is compared in the methods that have both. The methods disagree on it if two put it in opposite orders, each by more than any stated margin, and it's otherwise too close to tell if one is within that margin. Signs are counted likewise. A percentage is null where the mean size is within the margin. Agreement between methods doesn't show that they're right.", "quantities": [{"quantity": "the anatase phase's energy over the rutile one's, in meV per formula unit", "methods_and_checks": ["DFT in VASP at 0 K, in small ordered cells, from structures that the learned potential PET-MAD proposed. Each functional has its own relaxations, but for HSE06, which is on the r²SCAN+rVV10 structures. Of the checks against measurements that bear on such cells, r²SCAN+rVV10 passed none and missed 1, as the members' records say. A doped cell is one arrangement in one shape of cell, either of which can decide the sign of a change. Every method here puts undoped anatase, brookite and α-PbO₂-type TiO₂ below rutile, though all three are measured to lie above it."], "members": [{"member": "1 F for O", "r²SCAN+rVV10": 25.6, "PBEsol": -29.2, "LDA": -1.1, "HSE06": -55.7}, {"member": "1 Ta for Ti", "r²SCAN+rVV10": 16.2, "PBEsol": -37.7, "LDA": -9.9, "HSE06": -66.3}, {"member": "1 interstitial H", "r²SCAN+rVV10": 19.3, "PBEsol": -36.9, "LDA": -11.3, "HSE06": -61.5}], "agreement": {"margin": 1.5, "all methods": {"on_each_member's_sign": {"agree": 0, "disagree": 3}, "on_each_pair's_order": {"agree": 2, "disagree": 0, "too_close_to_tell": 1}}, "PBEsol against r²SCAN+rVV10": {"on_each_member's_sign": {"agree": 0, "disagree": 3}, "on_each_pair's_order": {"agree": 2, "disagree": 0, "too_close_to_tell": 1}, "mean_difference": -55.0, "mean_absolute_difference_as_percent_of_the_mean_size": 269.9, "mean_absolute_difference_in_changes_between_members_as_percent_of_their_mean_size": 24.5}, "LDA against r²SCAN+rVV10": {"on_each_member's_sign": {"agree": 0, "disagree": 2, "too_close_to_tell": 1}, "on_each_pair's_order": {"agree": 2, "disagree": 0, "too_close_to_tell": 1}, "mean_difference": -27.8, "mean_absolute_difference_as_percent_of_the_mean_size": 136.5, "mean_absolute_difference_in_changes_between_members_as_percent_of_their_mean_size": 47.9}, "HSE06 against r²SCAN+rVV10": {"on_each_member's_sign": {"agree": 0, "disagree": 3}, "on_each_pair's_order": {"agree": 3, "disagree": 0}, "mean_difference": -81.5, "mean_absolute_difference_as_percent_of_the_mean_size": 400.3, "mean_absolute_difference_in_changes_between_members_as_percent_of_their_mean_size": 18.1}}}, {"quantity": "the α-PbO₂-type phase's energy over the rutile one's, in meV per formula unit", "methods_and_checks": ["DFT in VASP at 0 K, in small ordered cells, from structures that the learned potential PET-MAD proposed. Each functional has its own relaxations, but for HSE06, which is on the r²SCAN+rVV10 structures. Of the checks against measurements that bear on such cells, r²SCAN+rVV10 passed none and missed 1, as the members' records say. A doped cell is one arrangement in one shape of cell, either of which can decide the sign of a change. Every method here puts undoped anatase, brookite and α-PbO₂-type TiO₂ below rutile, though all three are measured to lie above it."], "members": [{"member": "1 F for O", "r²SCAN+rVV10": -2.5, "PBEsol": 2.4, "LDA": -5.2, "HSE06": 17.1}, {"member": "1 Ta for Ti", "r²SCAN+rVV10": -10.1, "PBEsol": -5.8, "LDA": -12.8, "HSE06": 7.7}], "agreement": {"margin": 1.5, "all methods": {"on_each_member's_sign": {"agree": 0, "disagree": 2}, "on_each_pair's_order": {"agree": 1, "disagree": 0}}, "PBEsol against r²SCAN+rVV10": {"on_each_member's_sign": {"agree": 1, "disagree": 1}, "on_each_pair's_order": {"agree": 1, "disagree": 0}, "mean_difference": 4.6, "mean_absolute_difference_as_percent_of_the_mean_size": 73.0, "mean_absolute_difference_in_changes_between_members_as_percent_of_their_mean_size": 7.9}, "LDA against r²SCAN+rVV10": {"on_each_member's_sign": {"agree": 2, "disagree": 0}, "on_each_pair's_order": {"agree": 1, "disagree": 0}, "mean_difference": -2.7, "mean_absolute_difference_as_percent_of_the_mean_size": 42.9, "mean_absolute_difference_in_changes_between_members_as_percent_of_their_mean_size": 0.0}, "HSE06 against r²SCAN+rVV10": {"on_each_member's_sign": {"agree": 0, "disagree": 2}, "on_each_pair's_order": {"agree": 1, "disagree": 0}, "mean_difference": 18.7, "mean_absolute_difference_as_percent_of_the_mean_size": 296.8, "mean_absolute_difference_in_changes_between_members_as_percent_of_their_mean_size": 23.7}}}]}